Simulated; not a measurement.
{"formula": "Co2PaUO8", "space_group": "I-4m2", "property": "refractive index and optical absorption", "method": {"name": "r²SCAN+U by independent particles, moved to HSE06's gap, without excitons, local fields, phonons or spin–orbit coupling", "program": "dft", "known_error": "We have no test on magnets, and in our tests on 54 other crystals with direct gaps over 1.2 eV, it missed the refractive index measured below the gap by 3% on average."}, "notes": ["Spin–orbit coupling, which is left out, narrows the band gap by an estimated 0.09 eV, and may move the onsets by as much.", "The onsets share the error of HSE06's gap. In our tests on 44 magnetic insulators of 3d metals, HSE06 missed the measured gap, mostly an edge of absorption, by 0.7 eV on average, and was usually too wide.", "Coordinates of k are in the reciprocal axes of the conventional cell.", "The remaining notes are on the crystal's structure and ground state.", "Few compounds of Pa have been made, so a missing competing phase is likelier than usual.", "In our tests on oxides, the gap in r²SCAN with a U missed measured ones by 0.5 eV on average, and was about as often too wide as too narrow.", "r²SCAN+U can choose the wrong magnetic order, or give one to a crystal that really has none."], "structure": {"cell": {"a": 6.794, "c": 6.834}, "sites": [["Co", "2a", 0, 0, 0], ["Co", "2c", 0, 0.5, 0.25], ["Pa", "2b", 0, 0, 0.5], ["U", "2d", 0, 0.5, 0.75], ["O", "8i", 0.2005, 0, 0.2021], ["O", "8i", 0.3121, 0, 0.5562]], "relaxed_in": "r²SCAN+U (U = 2.3 eV on Co and 1 eV on uranium)", "starting_structure": "a calculated one from the Alexandria database"}, "values": {"refractive_index_at_long_wavelengths": 2.36, "electronic_permittivity": 5.56, "refractive_index_at_589_nm": 2.54, "refractive_index_at_589_nm_by_polarisation": {"across c": 2.59, "along c": 2.42}, "birefringence_at_long_wavelengths": 0.132, "birefringence_at_589_nm": 0.17, "abbe_number": null, "onset_of_direct_absorption_at_1_per_μm_eV": 2.5, "onset_above_band_gap_eV": 0.42, "onset_of_direct_absorption_at_10_per_μm_eV": 3.16, "direct_absorption_at_589_nm_per_μm": 0, "efficiency_of_an_ideal_solar_cell_0.5_μm_thick_by_direct_absorption_percent": 9.4}, "ground_state": {"method": "r²SCAN+U", "program": "dft", "energy_above_hull_meV_per_atom": 101, "magnetic_order": "ferrimagnetic"}, "notes_on_the_results": {"notes": ["Every transition is moved up by 1.16 eV, which makes the least direct gap 2.48 eV, as in HSE06. The band gap in HSE06 is 2.09 eV, and without a phonon or the flip of a spin nothing is absorbed between the two.", "The transition across r²SCAN+U's least direct gap, at a point near k = (0.73, 0, 0), is weak: its Kane energy 2|p|²/m is 0.08 eV, as a mean over polarisations (0.12 across c and 0.00 along c). The first transition at that point whose mean Kane energy is 1 eV or more lies 2.13 eV higher.", "Some polarisation reaches 1 per μm at 2.49 eV, and at 2.85 eV all of them do, a spread of 0.36 eV. By axis, it is first reached at 2.49 eV across c and 2.85 eV along c.", "Up to 9 eV, the mean ε₂, smoothed by 0.1 eV, has a peak of 6.2 at 4.4 eV.", "The mean index rises by 0.2117 from 656 to 486 nm, for an Abbe number of 7.3, which doesn't count, since the crystal absorbs at or near those wavelengths.", "Sunlight (AM1.5G) offers 12.7 mA/cm² above the band gap of 2.09 eV, of which a film 500 nm thick on a mirror, with no reflection at its front, absorbs 5.8 by direct transitions. With only the radiative loss of a perfect absorber with that gap, a film's efficiency would be 9.4%.", "In a magnet one shift for all transitions is crude, and those within an ion's own shell, which colour many such crystals, are missing. If p, d or f levels of Pa and uranium form a band edge, spin–orbit coupling mixes them, which can brighten a weak or forbidden transition, though not one that parity forbids, and can shrink the spread between polarisations. r²SCAN+U misplaces the f levels of Pa and uranium, so the transitions from or to them are unreliable."]}, "run_times": {"this_property": ["HSE06 single point with band energies (12 atoms, 45 k-points, bands at 6 k-points, spin-polarised): 10 min on 16 vCPUs (Intel Xeon).", "r²SCAN+U single point with independent-particle optics, 2 runs (12 atoms, 256 k-points, spin-polarised): 3.0 min (1 k-point for the optics, 50 empty bands) and 27 min (70 empty bands, k·p interpolation between the k-points) on 4 vCPUs (Intel Xeon).", "Together these used 4.7 vCPU-hours."]}}